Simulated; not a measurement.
{"formula": "Y2CrTiO6", "space_group": "P2_1/c", "property": "Bader charges", "method": {"name": "r²SCAN+U (U = 1 eV on Cr and 1.4 eV on Ti), with Bader's analysis of the density", "program": "our DFT code", "known_error": "In our tests on over 100 crystals, our DFT code's and VASP's mean charges of an element differed by 0.01 e in the median, and by about 0.3 e at most, in perchlorates, where our DFT code's match a calculation with all the electrons."}, "notes": ["A Bader charge is not an oxidation state: in a salt it's usually smaller, and in an alloy it also counts how the atoms share the space.", "Our own script averages the atoms' charges, and gives any maximum of the density on a bond between two like atoms of a non-metal or metalloid to those atoms.", "The remaining notes are on the crystal's structure and ground state.", "In our tests on oxides, the gap in r²SCAN with a U missed measured ones by 0.5 eV on average, and was about as often too wide as too narrow.", "r²SCAN+U can choose the wrong magnetic order, or give one to a crystal that really has none."], "caution": "The crystal's structure or ground state is in some doubt; see the notes after the results.", "structure": {"cell": {"a": 5.281, "b": 5.66, "c": 9.269, "beta": 125.48}, "sites": [["Y", "4e", 0.2284, 0.0712, 0.7504], ["Cr", "2a", 0, 0, 0], ["Ti", "2d", 0.5, 0, 0.5], ["O", "4e", 0.1292, 0.1996, 0.4439], ["O", "4e", 0.248, 0.6893, 0.4433], ["O", "4e", 0.365, 0.0411, 0.2502]], "relaxed_in": "r²SCAN+U (U = 1 eV on Cr and 1.4 eV on Ti)", "starting_structure": "a calculated one from the Open Quantum Materials Database"}, "values": {"mean_charges_e": {"Y": 2.23, "Cr": 1.85, "Ti": 2.03, "O": -1.39}, "mean_basin_volumes_Å3": {"Y": 12.0, "Cr": 7.5, "Ti": 7.8, "O": 12.2}}, "ground_state": {"method": "r²SCAN+U", "program": "our DFT code", "energy_above_hull_meV_per_atom": 24, "magnetic_order": "antiferromagnetic"}, "notes_on_the_results": {"notes": ["The remaining notes are on the crystal's structure and ground state.", "The lowest calculated mixture of competing phases rests on the fitted energy of Cr, with which that metal's compounds are usually off by 0.1 eV for each of its atoms, and seldom by over 0.3. Alloys and other metal-rich compounds of Cr are left out in r²SCAN+U, and one of them might lower the mixture."]}, "run_times": {"this_property": ["Our DFT code, r²SCAN+U single point with Bader charges (20 atoms, 180 k-points, spin-polarised): 64 s on 16 vCPUs (AMD EPYC)."]}}